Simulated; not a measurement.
{"formula": "RbNiNpSe3", "space_group": "P2_1/m", "property": "Bader charges", "method": {"name": "r²SCAN+rVV10, with Bader's analysis of the density", "program": "our DFT code", "known_error": "In our tests on over 100 crystals, our DFT code's and VASP's mean charges of an element differed by 0.01 e in the median, and by about 0.3 e at most, in perchlorates, where our DFT code's match a calculation with all the electrons."}, "notes": ["Sites are numbered by element in the order of the structure's list, and are given only where an element's atoms differ by 0.05 e or more.", "A Bader charge is not an oxidation state: in a salt it's usually smaller, and in an alloy it also counts how the atoms share the space.", "Our own script averages the atoms' charges, and gives any maximum of the density on a bond between two like atoms of a non-metal or metalloid to those atoms.", "Electrons between the atoms, as in an electride, count as an atom's unless the density has a maximum there.", "The values leave out spin–orbit coupling.", "The remaining notes are on the crystal's structure and ground state.", "A partly filled 5f shell has several states in r²SCAN, and a calculation can end in one that is up to 0.1 eV per atom above the lowest, with another gap and another ranking of the magnetic orders.", "The ground state's moments on neptunium are the spins alone, without the orbital moments that spin–orbit coupling brings. The real moments on neptunium, and their order, may be quite different, or they may vanish.", "r²SCAN puts the filled 5f levels of neptunium too high and the empty ones too low, which can close a gap.", "Without a U, r²SCAN+rVV10 can turn an insulating sulfide or selenide with moments into a metal, as r²SCAN did GaV₄S₈ in our tests, though most such metals had no gap in HSE06 either.", "r²SCAN+rVV10 can give a metal moments that are too large, or that the real one lacks, and can choose the wrong order."], "caution": "The crystal's structure or ground state is in some doubt; see the notes after the results.", "values": {"mean_charges_e": {"Rb": 0.81, "Ni": 0.44, "Np": 1.82, "Se": -1.02}, "charges_of_unlike_sites_e": {"Se1": -1.05, "Se2": -1.17, "Se3": -0.85}, "mean_basin_volumes_Å3": {"Rb": 27.6, "Ni": 13.7, "Np": 20.8, "Se": 34.8}}, "structure": {"cell": {"a": 9.378, "b": 4.092, "c": 9.511, "beta": 108.59}, "sites": [["Rb", "2e", 0.1982, 0.25, 0.2371], ["Ni", "2e", 0.0785, 0.25, 0.5883], ["Np", "2e", 0.6751, 0.25, 0.1578], ["Se", "2e", 0.1171, 0.25, 0.8519], ["Se", "2e", 0.5401, 0.25, 0.8364], ["Se", "2e", 0.8135, 0.25, 0.471]], "relaxed_in": "r²SCAN+rVV10", "starting_structure": "a calculated one from the Alexandria database"}, "ground_state": {"method": "r²SCAN+rVV10", "program": "our DFT code", "energy_above_hull_meV_per_atom": 30, "magnetic_order": "antiferromagnetic", "kind_of_order_is_decided_in_this_method": false}, "notes_on_the_results": {"notes": ["The basins leave out 4% of the cell, where the density is under 0.001 electrons per bohr³.", "The remaining notes are on the crystal's structure and ground state.", "The magnetic order is undecided, since the lowest states are too close to rank with confidence."]}, "run_times": {"this_property": ["Our DFT code, r²SCAN+rVV10 single point with Bader charges (24 atoms, 144 k-points, spin-polarised): 13 min on 32 vCPUs (Intel Xeon)."]}}